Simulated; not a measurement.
{"formula": "BaSi6", "space_group": "Im-3m", "property": "plasma frequency and Fermi velocity", "method": {"name": "r²SCAN", "program": "The DFT code and BoltzTraP2 26.3.1", "known_error": "In our tests on 28 metals, its plasma frequencies missed the measured ones by 13% in the median and were mostly too high, most of all in the magnets Fe and FeSn, at 1.7 and 2.6 times the measured."}, "notes": ["BoltzTraP2 interpolated the bands from 56 irreducible k-points. The sums over the Fermi surface are at 300 K, without spin–orbit coupling. The plasma frequency is Drude's, unscreened. All electrons are taken to have one mean free path λ, which isn't calculated. Correlations that make electrons heavier are left out."], "structure": {"cell": {"a": 6.744}, "sites": [["Ba", "2a", 0, 0, 0], ["Si", "12d", 0.25, 0, 0.5]], "relaxed_in": "r²SCAN", "starting_structure": "a calculated one from the Alexandria database"}, "values": {"plasma_frequency_eV": 4.02, "rms_fermi_velocity_1e5_m_per_s": 6.8, "resistivity_times_mean_free_path_1e-16_ohm_m2": 21.7}, "ground_state": {"method": "r²SCAN", "program": "dft", "energy_above_hull_meV_per_atom": 76, "magnetic_order": "none"}, "notes_on_the_results": {"notes": ["On their own k-mesh, these sums have 0.29 states per eV and atom at the Fermi level."]}, "run_times": {"this_property": ["r²SCAN single point with band energies, 2 runs (7 atoms, 7×7×7 k-mesh): 7 s (bands at 29 k-points) and 10 s (bands at 56 k-points) on 4 vCPUs (Intel Xeon).", "r²SCAN single point with band energies (7 atoms, 7×7×7 k-mesh, bands at 320 k-points): 5 s on 16 vCPUs (AMD EPYC).", "BoltzTraP2, band interpolation and Boltzmann transport, 2 runs (7 atoms, 3 bands): 5 s (29 irreducible k-points) and 5 s (56 irreducible k-points) on 4 vCPUs (AMD EPYC).", "Together these used 3.1 vCPU-minutes."]}}